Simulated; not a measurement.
{"property": "cleavage", "host": "Ni3Sn4", "host_structure": "Ni3Sn4-type", "plane": "(-2 0 1)", "series": ["The cleavage of Ni3Sn4-type Ni3Sn4", "The cleavage of Ni3Sn4-type crystals on (-2 0 1)"], "definition": "The work of separation is the energy to part the crystal at a cut, per unit area, and so is the sum of the two new faces' energies. The rigid one moves the two sides apart with no atom relaxed, and the traction is its slope with the opening. The cut is the one with the lowest relaxed work that was found in the plane's own cell, and the lowest work also counts any wider cell that was searched. Griffith's toughness is the stress intensity at which a sharp mode-I crack on this plane releases the lowest work, by anisotropic elasticity in plane strain. It is given as a range over the directions of the crack's front. It leaves out lattice trapping and plastic flow, so a ductile metal's real toughness is far higher. The z axis is the plane's normal, so a slab's upper face is (-2 0 1).", "method": "r²SCAN in VASP 6.6.1 (a patched build), on 28 atoms that are 17.7 Å thick, in a cell of 4.06 × 7.19 Å at 74°, with about 12.5 Å of vacuum once they're apart. The learned potential PET-MAD ranked 21 cuts of the plane's own cell, and searched the lowest for other forms, in 160 relaxations from shakes and bursts of heat. It searched 2 doubled cells likewise, for reconstructions and stepped cuts, in 830 more. r²SCAN then relaxed the starts that are listed, and every value and structure here is DFT's. No atom was added or removed, and a reconstruction of a longer period would be missed. Proposed forms in which a layer peels off were left out, since in a metastable crystal they begin another phase. So were clean faces on which the search's heat or hard shakes had put an atom on another element's site, or sunk one metal below another, which takes diffusion. The slab's middle, with 8 of its atoms, was held as in the crystal. The rest was relaxed on 20 k-points, and the energy is on 60 k-points, with Methfessel–Paxton smearing of 0.2 eV and, where its faces differ, a dipole correction. A relaxation had that only if the slab has a gap and its two vacuum levels differ by over 1 eV. The closed cell has the same points in the plane, and its cut was opened by lengthening its third vector, with fewer points along that as it opens, which can move the curve's tail by up to 3% of the work. All values are from plane waves to 600 eV and the PAW datasets Ni_sv_GW and Sn_d_GW. Stresses were corrected for the basis's Pulay stress. Moments, parallel on each face, were tried on any d elements among the atoms that lose bonds. A magnetic state is given if it's over 4 meV lower, so where moments are just setting in, a traction can be too high by a few per cent of the peak. PBEsol, RPBE and r²SCAN+rVV10 repeated the key energies, and the traction at r²SCAN's peak, as single points on its structures, strained to their own lattices, but for r²SCAN+rVV10, which is on r²SCAN's. The other functionals had the starting moments of r²SCAN's magnetic states, and tried no others. Bader's charges are from critic2. Neighbours are listed out to 3.19 Å, or to 1.22 times the nearest one's distance if that is more, and gaps are those on the k-mesh. There is no spin–orbit coupling, zero-point motion or temperature.", "known_errors": "The main method missed its check against published measurements, most of them taken from abstracts or at second hand: Griffith's toughness was off by 64% (1.3 MPa√m) at the median of 12 measured planes of metallic crystals, and too low in 9, as plastic flow adds to the real one, and the order was right in 60% of the pairs whose measurements differ by over 30%. The plane of lowest toughness was one that is seen to cleave most readily in 36 of 47 crystals. In a sample of planes, a finer k-mesh or a thicker slab moved the work by under 1%, but by 3% where a face reconstructs deeply. Single points in a second code, our DFT code, on the same structures gave most works within 2%, and all within about 4%. With dispersion a slab still attracts its images: twice the vacuum raised such functionals' works by up to 0.013 J/m², which is 3% of a layered crystal's. A harder search of the wider cells was then added wherever a wider form competes, except in metallic elements, but such a plane may have a still lower one. The traction is that of the cut of the lowest rigid work, and on the learned potential another cut's peak is over 10% lower in 4% of planes.", "doubts": ["Some of these results are doubtful; see the notes after them."], "rigid_work_of_separation_J_per_m2": {"r2SCAN": 2.22, "PBEsol": 2.41, "RPBE": 1.592, "r2SCAN+rVV10": 2.71}, "relaxed_work_of_separation_J_per_m2": {"r2SCAN": 1.965, "PBEsol": 2.19, "RPBE": 1.401, "r2SCAN+rVV10": 2.45}, "relaxed_work_of_separation_in_a_wider_cell_J_per_m2": {"r2SCAN": 1.889, "PBEsol": 2.08, "RPBE": 1.336, "r2SCAN+rVV10": 2.35}, "agreement_on_the_lowest_work": "The methods span 1.01 J/m², or 53% of their mean size.", "peak_traction_GPa": {"r2SCAN": 17.0, "PBEsol": 17.3, "RPBE": 13.2, "r2SCAN+rVV10": 18.2}, "agreement_on_the_traction": "The methods span 5 GPa, or 30% of their mean size.", "opening_at_the_peak_r2SCAN_ang": 0.5, "Griffith_toughness_r2SCAN_MPa_sqrt_m": [0.56, 0.58], "stiffness_along_the_normal_r2SCAN_GPa": 226, "cut": {"bonds_broken_in_the_cell": "2 Ni–Sn of 2.53 Å, 2 Ni–Sn of 2.64 Å, 1 Sn–Sn of 2.95 Å", "outermost_atoms": "1 Sn on both faces", "gap_between_its_atomic_planes_ang": 0.28, "bonds_broken_per_nm2": 17.8, "rigid_work_per_broken_bond_r2SCAN_eV": 0.78}, "perfect_crystal_r2SCAN": {"space_group": "C2/m (12)", "conventional_cell_to_which_the_indices_refer": {"a_ang": 12.177, "b_ang": 4.063, "c_ang": 5.204, "beta": 105.11}, "atoms": [{"element": "Sn", "neighbours_ang": "1 Ni at 2.534, 1 Ni at 2.639, 1 Ni at 2.662, 2 Ni at 2.675, 2 Sn at 3.097", "bader_charge_e": 0.33}, {"element": "Sn", "neighbours_ang": "2 Ni at 2.611, 2 Ni at 2.656, 1 Ni at 2.746, 1 Sn at 2.945", "bader_charge_e": 0.3}, {"element": "Ni", "neighbours_ang": "1 Sn at 2.639, 2 Ni at 2.644, 3 Sn at 2.658, 2 Sn at 2.675, 1 Sn at 2.746, 1 Ni at 2.747", "bader_charge_e": -0.4}, {"element": "Ni", "neighbours_ang": "2 Sn at 2.534, 4 Sn at 2.611, 2 Ni at 2.747", "bader_charge_e": -0.45}]}, "starts_on_the_coarser_mesh_r2SCAN": [{"start": "the rigid cut", "cut": {"bonds_broken_in_the_cell": "1 Ni–Sn of 2.53 Å, 1 Ni–Sn of 2.64 Å, 1 Ni–Sn of 2.66 Å, 2 Ni–Sn of 2.67 Å, 1 Sn–Sn of 2.95 Å", "outermost_atoms": "1 Sn on both faces", "gap_between_its_atomic_planes_ang": 1.33}, "work_J_per_m2": 2.03}, {"start": "the rigid cut", "work_J_per_m2": 1.97, "ended": "as the one given"}, {"start": "a shake of the best", "work_J_per_m2": 1.97}, {"start": "the potential's lowest", "cells": 2, "cut": "another, which is stepped", "work_J_per_m2": 1.96}, {"start": "the potential's lowest", "cells": 2, "cut": "another, which is stepped", "work_J_per_m2": 2.05, "ended": "before it had converged"}, {"start": "the potential's lowest", "cells": 2, "cut": "another, which is stepped", "work_J_per_m2": 1.89, "ended": "as the one given"}], "relaxed_slab_r2SCAN": {"work_function_eV": 4.37, "outermost_atoms_of_either_face": [{"element": "Sn", "depth_ang": 0.0, "moved_outwards_ang": -0.1, "moved_sideways_ang": 0.43, "neighbours_ang": "2 Ni at 2.617, 1 Ni at 2.792, 1 Sn at 2.996", "bader_charge_e": 0.32}, {"element": "Sn", "depth_ang": 1.22, "moved_outwards_ang": 0.01, "moved_sideways_ang": 0.14, "neighbours_ang": "2 Ni at 2.625, 3 Ni at 2.639", "bader_charge_e": 0.27}, {"element": "Ni", "depth_ang": 1.64, "moved_outwards_ang": -0.09, "moved_sideways_ang": 0.02, "neighbours_ang": "1 Sn at 2.603, 4 Sn at 2.616, 2 Ni at 2.636, 1 Sn at 2.642, 1 Ni at 2.790", "bader_charge_e": -0.46}, {"element": "Ni", "depth_ang": 1.94, "moved_outwards_ang": 0.04, "moved_sideways_ang": 0.08, "neighbours_ang": "1 Sn at 2.544, 2 Sn at 2.591, 2 Sn at 2.638, 1 Ni at 2.694, 1 Ni at 2.790", "bader_charge_e": -0.31}, {"element": "Ni", "depth_ang": 2.44, "moved_outwards_ang": -0.04, "moved_sideways_ang": 0.01, "neighbours_ang": "1 Sn at 2.595, 2 Sn at 2.625, 2 Ni at 2.636, 2 Sn at 2.656, 1 Ni at 2.694, 1 Sn at 2.792, 1 Sn at 2.809", "bader_charge_e": -0.43}], "structure": {"cell_ang": [[4.063, 0.0, 0.0], [2.032, 6.902, 0.0], [0.0, 0.0, 29.9]], "atoms_ang": ["Sn 0.000 -12.444 6.347", "Sn 0.000 -8.029 7.562", "Ni 0.000 -5.422 7.991", "Ni 0.000 -2.648 8.283", "Ni 0.000 -13.804 8.785", "Sn 0.000 -11.002 8.972", "Sn 0.000 -6.377 10.413", "Sn 0.000 -15.583 10.674", "Sn 0.000 -10.886 11.977", "Ni 0.000 -8.169 12.372", "Ni 0.000 -5.454 12.755", "Ni 0.000 -16.542 13.173", "Sn 0.000 -13.816 13.502", "Sn 0.000 -9.108 14.829", "Sn 0.000 -18.330 15.114", "Sn 0.000 -13.622 16.441", "Ni 0.000 -10.895 16.770", "Ni 0.000 -8.181 17.187", "Ni 0.000 -19.268 17.570", "Sn 0.000 -16.551 17.965", "Sn 0.000 -11.855 19.269", "Sn 0.000 -21.060 19.530", "Sn 0.000 -16.436 20.971", "Ni 0.000 -13.633 21.158", "Ni 0.000 -10.987 21.660", "Ni 0.000 -22.015 21.951", "Sn 0.000 -19.409 22.380", "Sn 0.000 -14.993 23.596"]}}, "slab_in_the_wider_cell_r2SCAN": {"cell": "7.19 × 8.13 Å at 106°", "sort": "a stepped cut, which shares the atoms otherwise between the sides", "work_function_eV": {"upper_face": 4.28, "lower_face": 4.58}, "outermost_atoms_of_the_upper_face": [{"element": "Sn", "depth_ang": 0.0, "neighbours_ang": "1 Ni at 2.567, 1 Ni at 2.579, 2 Ni at 2.598, 1 Sn at 3.075", "bader_charge_e": 0.3}, {"element": "Sn", "depth_ang": 0.02, "neighbours_ang": "2 Ni at 2.548, 2 Ni at 2.576", "bader_charge_e": 0.33}, {"element": "Ni", "depth_ang": 0.67, "neighbours_ang": "1 Sn at 2.465, 1 Sn at 2.576, 1 Sn at 2.593, 1 Ni at 2.636, 1 Sn at 2.637, 1 Sn at 2.671", "bader_charge_e": -0.39}, {"element": "Ni", "depth_ang": 0.71, "neighbours_ang": "1 Ni at 2.502, 2 Sn at 2.547, 1 Sn at 2.567, 1 Ni at 2.600, 1 Sn at 2.633, 1 Sn at 2.654", "bader_charge_e": -0.36}, {"element": "Sn", "depth_ang": 0.92, "neighbours_ang": "1 Ni at 2.610, 1 Ni at 2.654, 1 Ni at 2.671, 1 Ni at 2.718", "bader_charge_e": 0.24}], "outermost_atoms_of_the_lower_face": [{"element": "Sn", "depth_ang": 0.0, "neighbours_ang": "1 Ni at 2.530, 1 Ni at 2.609, 1 Ni at 2.789, 1 Sn at 3.163", "bader_charge_e": 0.23}, {"element": "Sn", "depth_ang": 0.01, "neighbours_ang": "1 Ni at 2.528, 1 Ni at 2.620, 1 Ni at 2.795, 1 Sn at 3.126", "bader_charge_e": 0.24}, {"element": "Sn", "depth_ang": 0.21, "neighbours_ang": "1 Ni at 2.602, 1 Ni at 2.731, 1 Ni at 2.752, 1 Ni at 2.898", "bader_charge_e": 0.24}, {"element": "Sn", "depth_ang": 0.26, "neighbours_ang": "1 Ni at 2.757, 1 Ni at 2.798, 1 Ni at 2.811, 1 Sn at 3.126, 1 Sn at 3.163, 1 Sn at 3.196, 1 Sn at 3.214, 1 Sn at 3.354", "bader_charge_e": 0.18}, {"element": "Ni", "depth_ang": 0.95, "neighbours_ang": "1 Sn at 2.450, 2 Sn at 2.529, 1 Sn at 2.554, 1 Sn at 2.602, 2 Ni at 2.668, 2 Ni at 2.907", "bader_charge_e": -0.4}], "structure": {"cell_ang": [[2.032, 6.902, 0.0], [-8.127, 0.0, 0.0], [0.0, 0.0, 30.6]], "atoms_ang": ["Ni -0.005 -10.480 8.705", "Ni 4.058 -13.791 10.710", "Sn -0.007 -11.161 11.058", "Sn 4.060 -11.115 10.779", "Sn -0.315 -3.486 7.754", "Sn 4.369 -3.487 7.759", "Sn 0.004 -12.976 7.968", "Sn 4.026 -13.007 8.010", "Sn 0.019 -8.041 9.462", "Sn 4.044 -8.112 9.509", "Ni 0.027 -5.422 9.733", "Ni 4.015 -5.432 9.735", "Ni 0.023 -2.685 10.214", "Ni 4.035 -2.700 10.236", "Ni -0.003 -13.800 10.747", "Ni 4.063 -16.542 15.114", "Sn 0.000 -13.816 15.443", "Sn 4.063 -13.816 15.443", "Sn -0.037 -6.374 12.333", "Sn 4.094 -6.369 12.337", "Sn 0.006 -15.599 12.615", "Sn 4.059 -15.614 12.597", "Sn 0.000 -10.895 13.950", "Sn 4.063 -10.895 13.950", "Ni 0.000 -8.169 14.279", "Ni 4.063 -8.169 14.279", "Ni 0.000 -5.454 14.696", "Ni 4.063 -5.454 14.696", "Ni 0.000 -16.542 15.114", "Ni 4.050 -19.302 19.460", "Sn 0.024 -16.543 19.919", "Sn 4.027 -16.587 19.937", "Sn 0.000 -9.108 16.770", "Sn 4.063 -9.108 16.770", "Sn 0.000 -18.330 17.054", "Sn 4.063 -18.330 17.054", "Sn 0.000 -13.669 18.364", "Sn 4.065 -13.680 18.375", "Ni 0.001 -10.884 18.708", "Ni 4.060 -10.888 18.720", "Ni -0.010 -8.211 19.152", "Ni 4.066 -8.206 19.150", "Ni 0.025 -19.325 19.456", "Ni 4.060 -23.350 21.412", "Sn -0.002 -19.257 24.134", "Sn 4.059 -19.322 24.159", "Sn 0.070 -11.997 21.100", "Sn 3.997 -11.762 21.174", "Sn 0.034 -21.167 21.537", "Sn 4.014 -20.901 21.521", "Sn -0.042 -16.183 23.239", "Sn 4.093 -16.190 23.233", "Ni 0.026 -13.579 23.074", "Ni 4.029 -13.532 23.077", "Ni -0.017 -11.005 23.444", "Ni 4.077 -10.929 23.493"]}}, "notes_on_the_results": {"doubts": ["The wider slab's relaxation reaches its held middle, whose bonds changed by up to 5.6% and whose forces reach 0.3 eV/Å. So a thicker slab may give a lower work."]}, "run_times": ["r²SCAN relaxation of the crystal, in VASP (7 atoms): 3,149 s on 32 vCPUs (Intel Xeon).", "a search of cuts and their faces on the learned potential PET-MAD (28 atoms): 449 s on 16 vCPUs (AMD EPYC).", "r²SCAN relaxation of a slab, in VASP, 11 runs (28 to 56 atoms): 3,102 to 19,370 s each on 32 vCPUs (AMD EPYC, Intel Xeon).", "r²SCAN trial of moments, in VASP, 4 runs (28 to 56 atoms): 3,293 to 19,948 s each on 32 vCPUs (AMD EPYC, Intel Xeon).", "r²SCAN relaxation of a slab, from a shake, in VASP (28 atoms): 5,724 s on 32 vCPUs (AMD EPYC).", "r²SCAN single point of a slab, in VASP, 6 runs (28 to 56 atoms): 1,064 to 22,423 s each on 32 vCPUs (AMD EPYC, Intel Xeon).", "r²SCAN single point of the closed cell, in VASP (28 atoms): 2,190 s on 32 vCPUs (AMD EPYC).", "r²SCAN single point of a partly opened cut, in VASP, 11 runs (28 atoms): 683 to 2,030 s each on 32 vCPUs (AMD EPYC, Intel Xeon).", "PBEsol relaxation of the crystal, in VASP (7 atoms): 519 s on 32 vCPUs (AMD EPYC).", "PBEsol single point of the closed cell, in VASP (28 atoms): 1,144 s on 32 vCPUs (AMD EPYC).", "PBEsol single point of a slab, in VASP, 4 runs (28 to 56 atoms): 1,324 to 27,202 s each on 32 vCPUs (AMD EPYC, Intel Xeon).", "PBEsol single point of a partly opened cut, in VASP (28 atoms): 905 s on 32 vCPUs (Intel Xeon).", "RPBE relaxation of the crystal, in VASP (7 atoms): 741 s on 32 vCPUs (AMD EPYC).", "RPBE single point of the closed cell, in VASP (28 atoms): 1,145 s on 32 vCPUs (AMD EPYC).", "RPBE single point of a slab, in VASP, 4 runs (28 to 56 atoms): 1,457 to 14,987 s each on 32 vCPUs (AMD EPYC, Intel Xeon).", "RPBE single point of a partly opened cut, in VASP (28 atoms): 1,064 s on 32 vCPUs (AMD EPYC).", "r²SCAN+rVV10 single point of the closed cell, in VASP (28 atoms): 1,421 s on 32 vCPUs (Intel Xeon).", "r²SCAN+rVV10 single point of a slab, in VASP, 4 runs (28 to 56 atoms): 2,267 to 15,190 s each on 32 vCPUs (AMD EPYC).", "r²SCAN+rVV10 single point of a partly opened cut, in VASP (28 atoms): 1,946 s on 32 vCPUs (AMD EPYC).", "a search of faces in a wider cell on the learned potential PET-MAD, 4 runs (56 atoms): 644 to 2,042 s each on 16 vCPUs (AMD EPYC).", "r²SCAN phonons and stiffness of the unstrained crystal, in VASP (21 atoms): 20,526 s on 32 vCPUs (Intel Xeon)."]}